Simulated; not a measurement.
{"formula": "Y2ScMg8", "space_group": "C2/m", "property": "plasma frequency and Fermi velocity", "method": {"name": "r²SCAN", "program": "The DFT code and BoltzTraP2 26.3.1", "known_error": "In our tests on 28 metals, its plasma frequencies missed the measured ones by 13% in the median and were mostly too high, most of all in the magnets Fe and FeSn, at 1.7 and 2.6 times the measured."}, "notes": ["BoltzTraP2 interpolated the bands from 1700 irreducible k-points. The sums over the Fermi surface are at 300 K, without spin–orbit coupling. The plasma frequency is Drude's, unscreened. All electrons are taken to have one mean free path λ, which isn't calculated. Correlations that make electrons heavier are left out."], "structure": {"cell": {"a": 15.816, "b": 4.986, "c": 7.168, "beta": 107.61}, "sites": [["Y", "4i", 0.2776, 0, 0.3532], ["Sc", "2a", 0, 0, 0], ["Mg", "4i", 0.087, 0, 0.4509], ["Mg", "4i", 0.1701, 0, 0.888], ["Mg", "4i", 0.3599, 0, 0.8558], ["Mg", "4i", 0.476, 0, 0.2779]], "relaxed_in": "r²SCAN", "starting_structure": "a calculated one from the Alexandria database"}, "values": {"plasma_frequency_eV": 3.02, "rms_fermi_velocity_1e5_m_per_s": 3.92, "resistivity_times_mean_free_path_1e-16_ohm_m2": 23.0, "lowest_plasma_frequency_eV": 2.71, "highest_plasma_frequency_eV": 3.22, "resistivity_times_mean_free_path_along_best_axis_1e-16_ohm_m2": 20.7, "resistivity_times_mean_free_path_along_worst_axis_1e-16_ohm_m2": 27.9}, "ground_state": {"method": "r²SCAN", "program": "dft", "energy_above_hull_meV_per_atom": 52, "magnetic_order": "none"}, "notes_on_the_results": {"notes": ["The plasma frequency is 3.22 eV along b, 3.11 at 4° from a and 2.71 at 4° from the normal to the ab plane, with a root mean square of 3.02. On their own k-mesh, these sums have 0.56 states per eV and atom at the Fermi level.", "The resistivity times λ is 20.7 × 10⁻¹⁶ Ω m² along b, 21.7 at 4° from a and 27.9 at 4° from the normal to the ab plane, with a harmonic mean of 23.0."]}, "run_times": {"this_property": ["r²SCAN single point with band energies, 7 runs (11 atoms, 200 k-points): from 12 s (bands at 88 k-points) to 40 s (bands at 1,700 k-points) on 16 vCPUs (AMD EPYC), summing to 2.2 min.", "BoltzTraP2, band interpolation and Boltzmann transport, 4 runs (11 atoms, 7 bands): from 3 s (88 irreducible k-points) to 12 s (1,700 irreducible k-points) on 4 vCPUs (AMD EPYC), summing to 22 s.", "Together these used 37 vCPU-minutes."]}}